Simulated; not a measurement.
{"formula": "La4CoNi", "space_group": "P2_1/m", "property": "magnetic ground state among collinear orders", "method": {"name": "r²SCAN", "program": "dft", "known_error": "On metals of V to Ni other than oxides and halides in our tests, it told rightly whether a magnet has a net moment or is an antiferromagnet in 82 of 96, made strong magnets' net moments 14% too large on average, and gave moments to 13 of 22 that have no magnetic order. Its competing phases and elements may have used any of our builds. Put on one zero, their energies agreed within 0.13 meV per atom in nine of ten, but about one magnetic run in fifty ended in another state."}, "notes": ["r²SCAN puts the magnetic metals Cr, Fe and Co too low in energy beside many of their compounds, so one that has been made can seem unstable, most of all where that element is among its competing phases."], "values": {"magnetic_order": "none", "kind_of_order_is_decided_in_this_method": true, "net_moment_μB_per_formula_unit": 0.0}, "structure": {"cell": {"a": 5.155, "b": 8.647, "c": 7.871, "beta": 94.23}, "sites": [["La", "2e", 0.0171, 0.25, 0.0522], ["La", "2e", 0.9406, 0.25, 0.4879], ["La", "4f", 0.4825, 0.0404, 0.7611], ["Co", "2e", 0.542, 0.25, 0.1217], ["Ni", "2e", 0.4299, 0.25, 0.4264]], "relaxed_in": "r²SCAN", "starting_structure": "a calculated one from the Alexandria database"}, "ground_state": {"method": "r²SCAN", "program": "dft", "energy_above_hull_meV_per_atom": 59}, "notes_on_the_results": {"notes": ["No lower state came from starting with parallel or opposed spins."]}}